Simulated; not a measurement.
{"formula": "PbZrO3", "space_group": "Pnma", "property": "infrared spectrum", "method": {"name": "r²SCAN, from the harmonic vibrations at Γ and the Born charges", "program": "dft", "known_error": "In our tests of r²SCAN on 200 measured infrared and Raman lines of 41 crystals, half of the frequencies were within 1.6% and nine in ten within 7%, soft ones worst, but no intensity was compared with a measurement."}, "notes": ["By symmetry, the optical modes are 7Ag + 5B1g + 7B2g + 5B3g, seen in Raman spectra alone; 9B1u + 7B2u + 9B3u, seen in infrared spectra alone; and 8Au, seen in neither.", "Only a few kinds of bond are examined in naming a mode's motion, so it may also stretch others.", "The lines are at their harmonic, transverse frequencies, and a negative one is imaginary. Stability away from Γ wasn't calculated. Intensities are areas, averaged over directions and for a mole of the formula as it's written. A relative one has the largest as 100, and is null where symmetry forbids the line. Brackets give the direction of the field that is absorbed. Only the main shares of the kinetic energy are given.", "The values leave out spin–orbit coupling.", "The remaining notes are on the crystal's structure and ground state.", "The gap in r²SCAN is typically 20 to 30% too narrow, by our tests.", "With spin–orbit coupling a gap in r²SCAN is usually too narrow, so it needn't be nearer the real one than the gap without."], "caution": "Some of these results are doubtful; see the notes after them.", "values": {"infrared_active_lines": 25, "strongest_line_cm-1": null, "as_calculated_for_the_unstable_structure": {"strongest_line_cm-1": 174, "its_intensity_km_per_mol": 941, "total_intensity_km_per_mol": 7392, "highest_polar_longitudinal_frequency_cm-1": 639, "lines": [{"frequency_cm-1": -45, "symmetry": "B3u (∥ a)", "relative_intensity": 74, "raman_active": false, "kinetic_energy": "O 56%, Pb 34%"}, {"frequency_cm-1": -39, "symmetry": "B1u (∥ c)", "relative_intensity": 13, "raman_active": false, "kinetic_energy": "Pb 80%, O 16%"}, {"frequency_cm-1": 34, "symmetry": "B2u (∥ b)", "relative_intensity": 69, "raman_active": false, "kinetic_energy": "O 57%, Pb 31%"}, {"frequency_cm-1": 34, "symmetry": "Ag", "relative_intensity": null, "raman_active": true, "kinetic_energy": "Pb 97%"}, {"frequency_cm-1": 44, "symmetry": "B1u (∥ c)", "relative_intensity": 66, "raman_active": false, "kinetic_energy": "O 47%, Pb 41%"}, {"frequency_cm-1": 44, "symmetry": "B2g", "relative_intensity": null, "raman_active": true, "kinetic_energy": "Pb 96%"}, {"frequency_cm-1": 48, "symmetry": "B3u (∥ a)", "relative_intensity": 2, "raman_active": false, "kinetic_energy": "Pb 90%"}, {"frequency_cm-1": 55, "symmetry": "Au", "relative_intensity": null, "raman_active": false, "kinetic_energy": "Pb 99%"}, {"frequency_cm-1": 55, "symmetry": "Ag", "relative_intensity": null, "raman_active": true, "kinetic_energy": "Pb 85%"}, {"frequency_cm-1": 59, "symmetry": "B2g", "relative_intensity": null, "raman_active": true, "kinetic_energy": "Pb 99%"}, {"frequency_cm-1": 60, "symmetry": "B3g", "relative_intensity": null, "raman_active": true, "kinetic_energy": "Pb 97%"}, {"frequency_cm-1": 93, "symmetry": "B1g", "relative_intensity": null, "raman_active": true, "kinetic_energy": "O 55%, Pb 45%"}, {"frequency_cm-1": 106, "symmetry": "Au", "relative_intensity": null, "raman_active": false, "kinetic_energy": "Zr 71%, O 28%"}, {"frequency_cm-1": 111, "symmetry": "B1g", "relative_intensity": null, "raman_active": true, "kinetic_energy": "Pb 53%, O 47%"}, {"frequency_cm-1": 117, "symmetry": "B2u (∥ b)", "relative_intensity": 0, "raman_active": false, "kinetic_energy": "Zr 84%"}, {"frequency_cm-1": 124, "symmetry": "B2g", "relative_intensity": null, "raman_active": true, "kinetic_energy": "O 97%"}, {"frequency_cm-1": 126, "symmetry": "Ag", "relative_intensity": null, "raman_active": true, "kinetic_energy": "O 85%, Pb 15%"}, {"frequency_cm-1": 132, "symmetry": "Au", "relative_intensity": null, "raman_active": false, "kinetic_energy": "Zr 96%"}, {"frequency_cm-1": 148, "symmetry": "B1u (∥ c)", "relative_intensity": 3, "raman_active": false, "kinetic_energy": "O 75%, Zr 20%"}, {"frequency_cm-1": 174, "symmetry": "B2u (∥ b)", "relative_intensity": 100, "raman_active": false, "kinetic_energy": "Zr 63%, O 31%"}, {"frequency_cm-1": 175, "symmetry": "B3u (∥ a)", "relative_intensity": 80, "raman_active": false, "kinetic_energy": "Zr 57%, O 36%"}, {"frequency_cm-1": 180, "symmetry": "B1u (∥ c)", "relative_intensity": 98, "raman_active": false, "kinetic_energy": "Zr 57%, O 37%"}, {"frequency_cm-1": 183, "symmetry": "B3u (∥ a)", "relative_intensity": 10, "raman_active": false, "kinetic_energy": "O 84%"}, {"frequency_cm-1": 187, "symmetry": "Au", "relative_intensity": null, "raman_active": false, "kinetic_energy": "O 75%, Zr 25%"}, {"frequency_cm-1": 217, "symmetry": "B2u (∥ b)", "relative_intensity": 15, "raman_active": false, "kinetic_energy": "O 80%, Zr 19%"}, {"frequency_cm-1": 218, "symmetry": "Au", "relative_intensity": null, "raman_active": false, "kinetic_energy": "O 91%"}, {"frequency_cm-1": 223, "symmetry": "B3u (∥ a)", "relative_intensity": 0, "raman_active": false, "kinetic_energy": "O 54%, Zr 46%"}, {"frequency_cm-1": 230, "symmetry": "Ag", "relative_intensity": null, "raman_active": true, "kinetic_energy": "O 98%"}, {"frequency_cm-1": 231, "symmetry": "B3u (∥ a)", "relative_intensity": 13, "raman_active": false, "kinetic_energy": "O 61%, Zr 39%"}, {"frequency_cm-1": 235, "symmetry": "B1u (∥ c)", "relative_intensity": 11, "raman_active": false, "kinetic_energy": "O 94%"}, {"frequency_cm-1": 244, "symmetry": "Ag", "relative_intensity": null, "raman_active": true, "kinetic_energy": "O 100%"}, {"frequency_cm-1": 265, "symmetry": "B3g", "relative_intensity": null, "raman_active": true, "kinetic_energy": "O 98%"}, {"frequency_cm-1": 270, "symmetry": "B2g", "relative_intensity": null, "raman_active": true, "kinetic_energy": "O 100%"}, {"frequency_cm-1": 284, "symmetry": "Au", "relative_intensity": null, "raman_active": false, "kinetic_energy": "Zr 94%"}, {"frequency_cm-1": 288, "symmetry": "B1u (∥ c)", "relative_intensity": 6, "raman_active": false, "kinetic_energy": "Zr 89%"}, {"frequency_cm-1": 291, "symmetry": "B1u (∥ c)", "relative_intensity": 10, "raman_active": false, "kinetic_energy": "Zr 67%, O 31%"}, {"frequency_cm-1": 292, "symmetry": "B2u (∥ b)", "relative_intensity": 12, "raman_active": false, "kinetic_energy": "Zr 91%"}, {"frequency_cm-1": 297, "symmetry": "B1g", "relative_intensity": null, "raman_active": true, "kinetic_energy": "O 98%"}, {"frequency_cm-1": 311, "symmetry": "B2g", "relative_intensity": null, "raman_active": true, "kinetic_energy": "O 98%"}, {"frequency_cm-1": 316, "symmetry": "B3u (∥ a)", "relative_intensity": 0, "raman_active": false, "kinetic_energy": "Zr 65%, O 28%"}, {"frequency_cm-1": 321, "symmetry": "B1u (∥ c)", "relative_intensity": 0, "raman_active": false, "kinetic_energy": "O 77%, Zr 19%"}, {"frequency_cm-1": 332, "symmetry": "B3g", "relative_intensity": null, "raman_active": true, "kinetic_energy": "O 100%"}, {"frequency_cm-1": 335, "symmetry": "Ag", "relative_intensity": null, "raman_active": true, "kinetic_energy": "O 99%"}, {"frequency_cm-1": 413, "symmetry": "B2g", "relative_intensity": null, "raman_active": true, "kinetic_energy": "O 100%"}, {"frequency_cm-1": 437, "symmetry": "B3u (∥ a)", "relative_intensity": 5, "raman_active": false, "kinetic_energy": "O 67%, Zr 33%"}, {"frequency_cm-1": 444, "symmetry": "Au", "relative_intensity": null, "raman_active": false, "kinetic_energy": "O 97%", "motion": "stretches Zr–O"}, {"frequency_cm-1": 453, "symmetry": "B2u (∥ b)", "relative_intensity": 8, "raman_active": false, "kinetic_energy": "O 98%", "motion": "stretches Zr–O"}, {"frequency_cm-1": 462, "symmetry": "B3u (∥ a)", "relative_intensity": 69, "raman_active": false, "kinetic_energy": "O 98%", "motion": "stretches Zr–O"}, {"frequency_cm-1": 467, "symmetry": "B2u (∥ b)", "relative_intensity": 61, "raman_active": false, "kinetic_energy": "O 98%", "motion": "stretches Zr–O"}, {"frequency_cm-1": 471, "symmetry": "Au", "relative_intensity": null, "raman_active": false, "kinetic_energy": "O 98%", "motion": "stretches Zr–O"}, {"frequency_cm-1": 480, "symmetry": "B1u (∥ c)", "relative_intensity": 62, "raman_active": false, "kinetic_energy": "O 98%", "motion": "stretches Zr–O"}, {"frequency_cm-1": 528, "symmetry": "B1g", "relative_intensity": null, "raman_active": true, "kinetic_energy": "O 100%", "motion": "stretches Zr–O"}, {"frequency_cm-1": 528, "symmetry": "B3g", "relative_intensity": null, "raman_active": true, "kinetic_energy": "O 100%", "motion": "stretches Zr–O"}, {"frequency_cm-1": 534, "symmetry": "Ag", "relative_intensity": null, "raman_active": true, "kinetic_energy": "O 100%", "motion": "stretches Zr–O"}, {"frequency_cm-1": 685, "symmetry": "B1g", "relative_intensity": null, "raman_active": true, "kinetic_energy": "O 100%", "motion": "stretches Zr–O"}, {"frequency_cm-1": 741, "symmetry": "B2g", "relative_intensity": null, "raman_active": true, "kinetic_energy": "O 100%", "motion": "stretches Zr–O"}, {"frequency_cm-1": 771, "symmetry": "B3g", "relative_intensity": null, "raman_active": true, "kinetic_energy": "O 100%", "motion": "stretches Zr–O"}]}}, "structure": {"cell": {"a": 5.853, "b": 8.255, "c": 5.847}, "sites": [["Pb", "4c", 0.0132, 0.25, 0.4924], ["Zr", "4a", 0, 0, 0], ["O", "4c", 0.4916, 0.25, 0.5703], ["O", "8d", 0.2177, 0.5379, 0.7173]], "relaxed_in": "r²SCAN", "starting_structure": "a calculated one from the Materials Project"}, "ground_state": {"method": "r²SCAN", "program": "dft", "energy_above_hull_meV_per_atom": 46, "magnetic_order": "none"}, "notes_on_the_results": {"notes": ["The second strongest line, at 180 cm⁻¹, is 98% as strong as the strongest, so a small error could make them change places. No line or strength counts as a value, since the structure is unstable.", "The Born charges, as means over directions and each element's atoms, are 3.62 for Pb, 5.94 for Zr and −3.19 for O. A line's dipole needn't follow from the mean Born charges, since their principal values run from −4.56 to −2.23 for O.", "An imaginary frequency means that in r²SCAN the crystal would distort along that vibration. Moving the atoms along the vibration at 45i cm⁻¹ would lower the space group to Pmc2_1.", "The remaining notes are on the crystal's structure and ground state.", "Another structure of this formula, a measured one (COD 2003071) in space group Pbam, lies 12 meV per atom below the crystal."]}, "run_times": {"this_property": ["r²SCAN DFPT Γ-point phonons, permittivity and Born charges with their ground state (20 atoms, 36 k-points, further k-points of its own for the field's response): 58 s on 16 vCPUs (AMD EPYC)."]}}